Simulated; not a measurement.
{"formula": "RbMoCl6", "space_group": "Cm", "property": "band gap and magnetic moments under pressure", "method": {"name": "r²SCAN+U+rVV10 (U = 2.7 eV on Mo), from cells of slightly less and more volume with the shape and atoms relaxed, at 0 K", "program": "dft", "known_error": "In our tests of r²SCAN on nine mostly stiff crystals without moments, the gap's dE/d ln V was on average 1.0 eV from the measured one and its dE/dP 7 meV per GPa, though a soft crystal's error per GPa can be many times that, and those tests say nothing of a magnet's slopes."}, "notes": ["The remaining notes are on the crystal's structure and ground state.", "r²SCAN+U+rVV10 can choose the wrong magnetic order, or give one to a crystal that really has none.", "With a U, an order of the d orbitals can distort a crystal far more than it really does."], "caution": "Some of these results are doubtful; see the notes after them.", "values": {"gap_slope_with_pressure_meV_per_GPa": -52.5, "gap_slope_with_log_volume_eV": 0.68, "least_direct_gap_slope_with_log_volume_eV": 0.58, "log_moment_slope_with_log_volume": 0.07, "hydrostatic_bulk_modulus_GPa": 13.0}, "structure": {"cell": {"a": 11.156, "b": 7.213, "c": 8.031, "beta": 133.89}, "sites": [["Rb", "2a", 0, 0, 0], ["Mo", "2a", 0.4746, 0, 0.6907], ["Cl", "2a", 0.45, 0, 0.3837], ["Cl", "2a", 0.4998, 0, 0.0023], ["Cl", "4b", 0.1813, 0.2675, 0.8745], ["Cl", "4b", 0.2678, 0.2317, 0.5133]], "relaxed_in": "r²SCAN+U+rVV10 (U = 2.7 eV on Mo)", "starting_structure": "a calculated one, made by putting other elements into a structure from the Materials Project or the Crystallography Open Database and relaxing it with the learned potential PET-OMat"}, "ground_state": {"method": "r²SCAN+U+rVV10", "program": "dft", "energy_above_hull_meV_per_atom": 28, "band_gap_eV": 1.06, "magnetic_order": "antiferromagnetic"}, "notes_on_the_results": {"notes": ["With 2% less and more volume (steps of 0.02 in ln V), and the shape and atoms relaxed, in the same magnetic order, the pressure changes by +0.28 and −0.24 GPa, which is a bulk modulus of 13.0 GPa. Each 1% of volume changes a by 0.27%, b by 0.58% and c by 0.25%, and the angles too.", "The r²SCAN+U+rVV10 gap changes by −14 meV when squeezed and by +13 meV when stretched, so dE/d ln V is 0.68 eV and dE/dP is −52.5 meV per GPa.", "The least direct gap changes by −12 meV when squeezed and by +11 meV when stretched, so its dE/d ln V is 0.58 eV and its dE/dP is −45.0 meV per GPa.", "The integral of the spin density's size, which is 0.18 μB per atom, changes by −0.15% when squeezed and by +0.11% when stretched, so d ln m/d ln V is 0.07.", "A slope of under 1 eV in the volume is within the method's error, so even its sign is unsure.", "The remaining notes are on the crystal's structure and ground state.", "The crystal's relaxation began in space group F-43m with 8 atoms in the primitive cell, and didn't keep that symmetry.", "Another structure of this formula, one built by analogy with a form of CsWCl₆, in space group C2/c, lies 26 meV per atom below the crystal.", "The gap in r²SCAN+U+rVV10 may be too narrow, but a U on Mo or W can also open a gap in a crystal that is really a metal."]}, "run_times": {"this_property": ["r²SCAN+U+rVV10 relaxation in a fixed cell, 11 runs (16 atoms, 90 k-points, spin-polarised): from 54 s (1 step) to 3.0 min (4 steps) on 16 vCPUs (Intel Xeon), summing to 21 min.", "r²SCAN+U+rVV10 single point with band energies, 3 runs (16 atoms, 90 k-points, bands at 46 k-points, spin-polarised): 60 to 82 s each on 16 vCPUs (Intel Xeon), summing to 3.7 min.", "Together these used 6.5 vCPU-hours."]}}